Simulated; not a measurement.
{"formula": "Te5Br2", "space_group": "C2/c", "property": "orbital make-up of the electronic states", "method": {"name": "r²SCAN+rVV10, with Löwdin's projections of the states", "program": "our DFT code", "known_error": "In our tests on 61 crystals, our DFT code and VASP agreed within 0.05 eV on a centre and 1 point on a share nine times in ten, but another choice of orbitals often changes a share by 10 to 60% of itself, and typically moves a centre by 0.1 eV, or by 0.3 for an early metal's d and 0.7 for a metal's p."}, "notes": ["Our DFT code projects the states on free atoms' orbitals, made orthogonal by Löwdin's method, and our own script averages over energy, so counts and shares are approximate.", "A shell's centre is the mean energy of the middle 80% of its filled states, over all its element's atoms, and its marks are the means around their 10% and 90% points. Its count includes its share of the bonds, so a formally empty shell has one too.", "Energies are from the valence-band top, and states are counted down to −17 eV. A shell may have gaps between its marks, so its centre is a mean and needn't be a level. Weight in a distant band can pull a mark far out, and the centre too.", "The shares of the highest filled and the lowest empty state are means over any states that are degenerate with them. Those within 0.3 eV can differ, since a flatter band nearby can outweigh that state.", "The rest of the states lies in shells that aren't named, such as most elements' outer s, or in no orbital, as between the atoms.", "These states are calculated without spin–orbit coupling, which would split Br 4p and Te 5p.", "The remaining notes are on the crystal's structure and ground state.", "Without spin–orbit coupling, a narrow gap in r²SCAN+rVV10 of a compound of Sb, Te, Hg or Tl can be too wide as well as too narrow."], "caution": "The crystal's structure or ground state is in some doubt; see the notes after the results.", "values": {"filled_shells": {"Te 5s": {"electrons_per_atom": 1.9, "centre_eV": -11.28, "lower_mark_eV": -13.4, "upper_mark_eV": -6.3}, "Te 5p": {"electrons_per_atom": 3.9, "centre_eV": -3.04, "lower_mark_eV": null, "upper_mark_eV": -0.7}, "Br 4p": {"electrons_per_atom": 5.4, "centre_eV": -2.58, "lower_mark_eV": -4.6, "upper_mark_eV": -1.1}}, "shares_within_0.3_eV_of_the_valence_band_top_percent": {"Te 5p": 75, "Br 4p": 21, "Te 5s": 2, "the rest": 2}, "shares_within_0.3_eV_of_the_conduction_band_bottom_percent": {"Te 5p": 84, "Br 4p": 7, "Te 5s": 5, "the rest": 5}, "shares_of_the_highest_filled_state_percent": {"Te 5p": 71, "Br 4p": 25, "Te 5s": 2, "the rest": 2}, "shares_of_the_lowest_empty_state_percent": {"Te 5p": 86, "Te 5s": 5, "Br 4p": 4, "the rest": 5}}, "structure": {"cell": {"a": 16.212, "b": 7.852, "c": 7.914, "beta": 106.91}, "sites": [["Te", "4e", 0, 0.1819, 0.25], ["Te", "8f", 0.1163, 0.0864, 0.757], ["Te", "8f", 0.2431, 0.0097, 0.0877], ["Br", "8f", 0.1155, 0.4503, 0.0755]], "relaxed_in": "r²SCAN+rVV10", "starting_structure": "a calculated one from the Alexandria database"}, "ground_state": {"method": "r²SCAN+rVV10", "program": "our DFT code", "energy_above_hull_meV_per_atom": 62, "magnetic_order": "none"}, "notes_on_the_results": {"notes": ["Part of Te 5p lies far down, among the s bands, which pull its lower mark down to −6.8 eV, so that isn't given as a value.", "The remaining notes are on the crystal's structure and ground state.", "The crystal's relaxation moved far from the starting structure."]}, "run_times": {"this_property": ["Our DFT code, r²SCAN+rVV10 single point with density of states (14 atoms, 4×4×4 k-mesh, 8×8×8 k-mesh for the density of states): 87 s on 16 vCPUs (Intel Xeon)."]}}